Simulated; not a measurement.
{"series": "Capture at the levels of Nb_Hf–Zr_Hf in monoclinic HfO₂", "what_changes": "the charge", "about": "These values are gathered from the members' own records, and the series may have further members that aren't given here. A pair of members is compared in the methods that have both. The methods disagree on it if two put it in opposite orders, each by more than any stated margin, and it's otherwise too close to tell if one is within that margin. Signs are counted likewise. A percentage is null where the mean size is within the margin. Agreement between methods doesn't show that they're right.", "quantities": [{"quantity": "the level above the valence band, in eV", "methods_and_checks": ["DFT, in supercells of 120 to 224 sites, with the screened hybrid HSE06, r²SCAN with 1/ε∞ of exact exchange (DD-r²SCAN), the middle-range hybrid HISS and plain r²SCAN. Each has its own band edges and its own curves, along the line between the two charges' minima. A small v is a vacancy. HSE06's levels passed their lab check, missing 55 measured ones, mostly in Si, Ge and GaN, by 0.13 eV on average (10% of the gap), while HISS's and r²SCAN's failed it. HSE06's differences within a host missed by 0.14 eV, nearly their own mean size, its only three in oxides were about 0.4 eV too shallow, and no gate oxide or silicon nitride was checked."], "members": [{"member": "(+1/0)", "HSE06": 3.76, "DD-r²SCAN": 4.12, "HISS": 4.13, "r²SCAN": 3.14}, {"member": "(0/-1)", "HSE06": 4.5, "DD-r²SCAN": 4.84, "HISS": 5.01, "r²SCAN": 3.73}], "agreement": {"margin": 0.03, "all methods": {"on_each_member's_sign": {"agree": 2, "disagree": 0}, "on_each_pair's_order": {"disagree": 0}}, "DD-r²SCAN against HSE06": {"on_each_member's_sign": {"agree": 2, "disagree": 0}, "on_each_pair's_order": {"disagree": 0}, "mean_difference": 0.35, "mean_absolute_difference_as_percent_of_the_mean_size": 8.5, "mean_absolute_difference_in_changes_between_members_as_percent_of_their_mean_size": 2.7}, "HISS against HSE06": {"on_each_member's_sign": {"agree": 2, "disagree": 0}, "on_each_pair's_order": {"disagree": 0}, "mean_difference": 0.44, "mean_absolute_difference_as_percent_of_the_mean_size": 10.7, "mean_absolute_difference_in_changes_between_members_as_percent_of_their_mean_size": 18.9}, "r²SCAN against HSE06": {"on_each_member's_sign": {"agree": 2, "disagree": 0}, "on_each_pair's_order": {"disagree": 0}, "mean_difference": -0.695, "mean_absolute_difference_as_percent_of_the_mean_size": 16.8, "mean_absolute_difference_in_changes_between_members_as_percent_of_their_mean_size": 20.3}}}, {"quantity": "the mean of the two charges' relaxation energies, in eV", "methods_and_checks": ["DFT, in supercells of 120 to 224 sites, with the screened hybrid HSE06, r²SCAN with 1/ε∞ of exact exchange (DD-r²SCAN), the middle-range hybrid HISS and plain r²SCAN. Each has its own band edges and its own curves, along the line between the two charges' minima. A small v is a vacancy. These missed their lab check: 20 in HSE06, mostly in GaN, were too large by 0.17 eV on average (53% of their mean), as an offset and not a factor, though changes within a host were good to 28%."], "members": [{"member": "(+1/0)", "HSE06": 0.92, "DD-r²SCAN": 0.96, "HISS": 1.01, "r²SCAN": 0.83}, {"member": "(0/-1)", "HSE06": 0.9, "DD-r²SCAN": 0.95, "r²SCAN": 0.78}]}, {"quantity": "the classical barrier to capturing an electron, in eV, where the level is in the gap and the curves give one under 2.5", "methods_and_checks": ["DFT, in supercells of 120 to 224 sites, with the screened hybrid HSE06, r²SCAN with 1/ε∞ of exact exchange (DD-r²SCAN), the middle-range hybrid HISS and plain r²SCAN. Each has its own band edges and its own curves, along the line between the two charges' minima. A small v is a vacancy. These missed their lab check: half of 16 in HSE06 were 0.12 to 2.3 eV where the measured activation energy is under 0.09, so a high one doesn't show that the real capture is slow."], "members": [{"member": "(+1/0)", "note": "HSE06's rests on an extended curve."}, {"member": "(0/-1)", "note": "r²SCAN's rests on an extended curve.", "HSE06": 0.04, "HISS": 0.09, "r²SCAN": 0.01}]}]}